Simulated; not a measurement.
{"formula": "RuP", "space_group": "Pnma", "property": "phonon spectrum", "method": {"name": "harmonic phonons by finite displacements in r²SCAN", "program": "The DFT code for the forces and phonopy 4.13 for the dynamical matrices, with our own scripts for the force constants, their interpolation and the sums", "known_error": "In our tests on crystals that r²SCAN makes magnetic metals, the highest optical frequency at Γ, without any longitudinal shift, was typically 4% from the measured one and at worst 19% (12 crystals), but it gave a stable ferromagnet (hcp Co) a large imaginary mode in two programs. Those tests had phonopy's usual interpolation, and not this one, which hasn't been tested against measurement. It's least sure for the softest sound waves, which it can make too stiff or too soft, and so for the displacements, above all in layers, chains or molecules."}, "notes": ["The force constants are from frozen waves at 10 distinct wavevectors, on a superlattice that is at least 11 Å across.", "The electrons are smeared by 0.15 eV, which weakens any anomaly that comes from the Fermi surface.", "The sums over the modes are given whether or not the crystal survives to each temperature, and leave out anharmonicity, thermal expansion, the electrons' part and the spins' part.", "The k-points can move a metal's low modes far: in our tests a denser mesh raised one by half in one metal, and made a large imaginary one real in another.", "The spectrum is that of this magnetic state, and weak moments that the real metal lacks could hide an instability.", "An instability that the Fermi surface causes between the calculated wavevectors could be missed, as could a weak one to a uniform strain.", "The Debye temperature is that of a Debye spectrum with the same mean frequency, and can lie far from the usual one, which rests on the sound waves.", "Wavevectors q are in the reciprocal axes of the conventional cell."], "caution": "The crystal's structure or ground state is in some doubt; see the notes after the results.", "structure": {"cell": {"a": 5.527, "b": 3.187, "c": 6.121}, "sites": [["Ru", "4c", 0.0109, 0.25, 0.2068], ["P", "4c", 0.3101, 0.25, 0.9338]], "relaxed_in": "r²SCAN", "starting_structure": "a calculated one from the Materials Project"}, "values": {"has_imaginary_modes": false, "highest_frequency_cm-1": 470, "optical_frequencies_at_gamma_cm-1": [90, 98, 101, 134, 137, 195, 217, 241, 246, 284, 289, 304, 306, 309, 321, 331, 334, 386, 394, 447, 454], "frequencies_at_zone_boundary_cm-1": {"q = (0, 1/2, 1/2)": [30, 30, 72, 72, 113, 113, 177, 177, 197, 197, 242, 242, 247, 247, 292, 292, 353, 353, 381, 381, 394, 394, 452, 452], "q = (0, 1/2, 0)": [49, 49, 80, 80, 118, 118, 183, 183, 191, 191, 219, 219, 266, 266, 290, 290, 357, 357, 386, 386, 392, 392, 448, 448], "q = (1/2, 1/2, 1/2)": [50, 50, 50, 50, 180, 180, 180, 180, 219, 219, 219, 219, 256, 256, 256, 256, 374, 374, 374, 374, 418, 418, 418, 418], "q = (1/2, 0, 0)": [67, 67, 76, 76, 141, 141, 197, 197, 208, 208, 234, 234, 248, 248, 310, 310, 324, 324, 350, 350, 397, 397, 446, 446], "q = (1/2, 1/2, 0)": [67, 67, 67, 67, 178, 178, 178, 178, 214, 214, 214, 214, 256, 256, 256, 256, 376, 376, 376, 376, 414, 414, 414, 414], "q = (0, 0, 1/2)": [69, 69, 102, 102, 123, 123, 166, 166, 185, 185, 241, 241, 299, 299, 299, 299, 319, 319, 332, 332, 396, 396, 458, 458], "q = (1/2, 0, 1/2)": [114, 114, 122, 122, 144, 144, 162, 162, 212, 212, 219, 219, 266, 266, 308, 308, 311, 311, 321, 321, 425, 425, 454, 454]}, "dispersion_cm-1": {"(ζ, 0, 0)": {"ζ = 0": [0, 0, 0, 90, 98, 101, 134, 137, 195, 217, 241, 246, 284, 289, 304, 306, 309, 321, 331, 334, 386, 394, 447, 454], "ζ = 1/8*": [24, 24, 56, 84, 99, 117, 135, 138, 196, 217, 240, 255, 286, 288, 299, 304, 311, 320, 334, 334, 386, 395, 448, 453], "ζ = 1/4*": [44, 45, 78, 94, 111, 138, 139, 151, 199, 218, 236, 259, 275, 281, 306, 310, 314, 317, 331, 341, 387, 396, 449, 451], "ζ = 3/8*": [57, 63, 73, 86, 140, 140, 158, 186, 204, 221, 225, 253, 258, 258, 308, 313, 319, 328, 338, 348, 391, 398, 445, 450], "ζ = 1/2": [67, 67, 76, 76, 141, 141, 197, 197, 208, 208, 234, 234, 248, 248, 310, 310, 324, 324, 350, 350, 397, 397, 446, 446]}, "(0, ζ, 0)": {"ζ = 0": [0, 0, 0, 90, 98, 101, 134, 137, 195, 217, 241, 246, 284, 289, 304, 306, 309, 321, 331, 334, 386, 394, 447, 454], "ζ = 1/8*": [39, 54, 64, 96, 98, 100, 130, 139, 204, 211, 236, 237, 276, 287, 305, 310, 327, 328, 332, 345, 388, 393, 436, 453], "ζ = 1/4*": [68, 84, 85, 102, 106, 113, 116, 144, 203, 221, 223, 228, 257, 284, 298, 300, 334, 359, 360, 368, 391, 399, 412, 452], "ζ = 3/8*": [58, 81, 81, 83, 109, 121, 152, 162, 195, 214, 214, 235, 245, 284, 286, 295, 345, 363, 383, 387, 387, 393, 428, 452], "ζ = 1/2": [49, 49, 80, 80, 118, 118, 183, 183, 191, 191, 219, 219, 266, 266, 290, 290, 357, 357, 386, 386, 392, 392, 448, 448]}, "(0, 0, ζ)": {"ζ = 0": [0, 0, 0, 90, 98, 101, 134, 137, 195, 217, 241, 246, 284, 289, 304, 306, 309, 321, 331, 334, 386, 394, 447, 454], "ζ = 1/8*": [22, 29, 47, 92, 104, 106, 133, 136, 199, 217, 237, 247, 285, 290, 304, 306, 308, 323, 331, 334, 385, 401, 436, 462], "ζ = 1/4*": [42, 56, 74, 109, 110, 125, 130, 132, 199, 223, 226, 247, 288, 293, 302, 303, 311, 327, 330, 333, 385, 418, 421, 469], "ζ = 3/8*": [58, 76, 81, 116, 119, 128, 146, 148, 189, 208, 234, 244, 294, 297, 299, 301, 314, 325, 330, 332, 389, 407, 440, 468], "ζ = 1/2": [69, 69, 102, 102, 123, 123, 166, 166, 185, 185, 241, 241, 299, 299, 299, 299, 319, 319, 332, 332, 396, 396, 458, 458]}}, "density_of_states": {"bin_width_cm-1": 25, "percent_of_modes": [0, 1, 5, 7, 6, 6, 4, 7, 7, 9, 5, 6, 5, 6, 6, 8, 5, 6, 2]}, "mean_frequency_cm-1": 249, "mean_frequency_by_element_cm-1": {"Ru": 172, "P": 326}, "debye_temperature_of_the_mean_frequency_K": 478, "widest_gap_cm-1": 0, "zero_point_energy_meV_per_atom": 46.4, "vibrational_free_energy_meV_per_atom": {"50 K": 46, "100 K": 44, "200 K": 31, "298 K": 9, "600 K": -99, "1000 K": -301}, "vibrational_entropy_J_per_K_mol_atoms": {"50 K": 2.1, "100 K": 7.1, "200 K": 17.5, "298 K": 25.7, "600 K": 41.8, "1000 K": 54.3}, "isochoric_heat_capacity_J_per_K_mol_atoms": {"50 K": 4.3, "100 K": 10.9, "200 K": 18.8, "298 K": 21.7, "600 K": 24.1, "1000 K": 24.6}, "isochoric_specific_heat_at_298_K_J_per_g_K": 0.329, "mean_on_site_force_constant_N_per_m": {"Ru": 222, "P": 209}, "rms_displacement_along_one_axis_at_298_K_Å": {"Ru": 0.077, "P": 0.067}, "rms_displacement_along_one_axis_at_0_K_Å": {"Ru": 0.036, "P": 0.044}, "rms_displacement_by_axis_at_298_K_Å": {"Ru": {"a": 0.057, "b": 0.1, "c": 0.065}, "P": {"a": 0.068, "b": 0.065, "c": 0.067}}}, "ground_state": {"method": "r²SCAN", "program": "dft", "energy_above_hull_meV_per_atom": 0, "magnetic_order": "antiferromagnetic"}, "notes_on_the_results": {"notes": ["For the interpolation, each force constant is shared among its pair's periodic images, with weights that fall as the seventh power of their distance, and the shares are then adjusted to meet Born and Huang's conditions of rotational invariance and zero stress. That leaves the modes at the superlattice's own wavevectors as they were calculated.", "The zone's boundary is listed only where a wave doubles the cell. The softest mode there has 97% of its kinetic energy on Ru. Ru moves furthest.", "The spectrum has no gap wider than 6 cm⁻¹.", "The forces are those of its calculated antiferromagnetic order at 0 K.", "The dispersion's lines are in the reciprocal axes of the conventional cell, and run from Γ up to the wave that doubles the primitive cell. A point with * is interpolated, which is least sure for the lowest branches, and can make a real mode imaginary, or an imaginary one real.", "The remaining notes are on the crystal's structure and ground state.", "DFT often gives a metal weak moments that the real one lacks, so this one's may not be real."]}, "run_times": {"this_property": ["r²SCAN single point, 45 runs (spin-polarised): from 23 s (8 atoms, 768 k-points) to 3.9 min (32 atoms, 192 k-points) on 16 vCPUs, summing to 75 min.", "phonopy, phonon spectrum and thermal properties from given force constants (8 atoms): 3 s on 4 vCPUs (AMD EPYC).", "phonopy, phonon spectrum and thermal properties from given force constants (8 atoms): 1 s on 1 vCPU (Intel Xeon).", "phonopy, phonon density of states from given force constants (8 atoms): 1 s on 1 vCPU (Intel Xeon).", "phonopy, phonon dispersion from given force constants (8 atoms): 1 s on 1 vCPU (Intel Xeon).", "Together these used 20 vCPU-hours."]}}